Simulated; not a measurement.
{"formula": "CaPb2O2Cl2", "space_group": "C2/m", "property": "band gap", "method": {"name": "HSE06, without phonons or spin–orbit coupling, but for the values that name the coupling", "program": "dft", "known_error": "In our tests on 150 semiconductors to which it gave 1 to 4 eV, HSE06 missed the measured gap by 0.3 eV on average, and was up to about 1 eV too narrow in ionic ones."}, "notes": ["HSE06's band edges were sought on its k-mesh, at points where the ground state's bands lie at or near their edges, and where its own levels pointed to a narrower gap. So a place that symmetry doesn't fix is usually taken from those bands, and is only rough.", "The change that spin–orbit coupling makes to the gap is from HSE06 made self-consistent with it.", "In our tests on five halides of Tl or Pb, HSE06's gap with the coupling was 0.4 to 1.0 eV narrower than the measured one.", "Coordinates of k are in the reciprocal axes of the conventional cell."], "structure": {"cell": {"a": 12.802, "b": 3.812, "c": 7.832, "beta": 125.4}, "sites": [["Ca", "2a", 0, 0, 0], ["Pb", "4i", 0.1802, 0, 0.7628], ["O", "4i", 0.1976, 0, 0.0699], ["Cl", "4i", 0.4279, 0, 0.7006]], "relaxed_in": "r²SCAN+rVV10", "starting_structure": "a calculated one, made by putting other elements into a structure from the Materials Project or the Crystallography Open Database and relaxing it with the learned potential PET-OMat"}, "values": {"band_gap_eV": 3.45, "gap_type": "indirect", "valence_top_at": "Γ", "conduction_bottom_at": "near k = (1.03, 0, −0.3)", "least_direct_gap_eV": 3.53, "least_direct_gap_at": "near k = (1.03, 0, −0.33)", "band_gap_with_spin_orbit_eV": 3.32, "least_direct_gap_with_spin_orbit_eV": 3.4}, "ground_state": {"method": "r²SCAN+rVV10", "program": "dft", "energy_above_hull_meV_per_atom": 0, "band_gap_eV": 2.84, "band_gap_with_spin_orbit_eV": 2.71, "magnetic_order": "none"}, "run_times": {"this_property": ["HSE06 single point with band energies, 2 runs (7 atoms): 6 s (30 k-points, bands at 3 k-points) and 7 s (72 k-points, bands at 5 k-points) on 16 vCPUs (AMD EPYC).", "HSE06+SOC single point with band energies (7 atoms, 30 k-points, bands at 3 k-points): 20 s on 16 vCPUs (AMD EPYC).", "Together these used 8.8 vCPU-minutes."]}}